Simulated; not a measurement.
{"formula": "C8H12CaN2O8", "space_group": "P2_1/c", "property": "Bader charges", "method": {"name": "r²SCAN+rVV10, with Bader's analysis of the density", "program": "our DFT code", "known_error": "In our tests on over 100 crystals, our DFT code's and VASP's mean charges of an element differed by 0.01 e in the median, and by about 0.3 e at most, in perchlorates, where our DFT code's match a calculation with all the electrons."}, "notes": ["Sites are numbered by element in the order of the structure's list, and are given only where an element's atoms differ by 0.05 e or more.", "A Bader charge is not an oxidation state: in a salt it's usually smaller, and in an alloy it also counts how the atoms share the space.", "Our own script averages the atoms' charges, and gives any maximum of the density on a bond between two like atoms of a non-metal or metalloid to those atoms.", "The remaining notes are on the crystal's structure and ground state.", "The gap in r²SCAN+rVV10 is typically 20 to 30% too narrow, by our tests."], "values": {"mean_charges_e": {"Ca": 1.68, "C": 0.99, "O": -1.29, "N": -1.31, "H": 0.28}, "charges_of_unlike_sites_e": {"C1": 0.34, "C2": 1.76, "C3": 1.54, "C4": 0.34, "H1": 0.09, "H2": 0.08, "H3": 0.63, "H4": 0.64, "H5": 0.11, "H6": 0.12}, "mean_basin_volumes_Å3": {"Ca": 11.9, "C": 6.2, "O": 17.0, "N": 10.7, "H": 4.2}}, "structure": {"cell": {"a": 7.469, "b": 5.566, "c": 14.359, "beta": 115.19}, "sites": [["Ca", "2a", 0, 0, 0], ["C", "4e", 0.2065, 0.0274, 0.2935], ["C", "4e", 0.2587, 0.2267, 0.2356], ["C", "4e", 0.3472, 0.1775, 0.4662], ["C", "4e", 0.4885, 0.6855, 0.9278], ["O", "4e", 0.1355, 0.2538, 0.142], ["O", "4e", 0.2259, 0.7021, 0.09], ["O", "4e", 0.2175, 0.1631, 0.9408], ["O", "4e", 0.4102, 0.15, 0.7797], ["N", "4e", 0.3475, 0.0104, 0.4004], ["H", "4e", 0.0584, 0.0611, 0.2878], ["H", "4e", 0.2039, 0.6435, 0.7556], ["H", "4e", 0.1952, 0.5443, 0.1104], ["H", "4e", 0.3636, 0.74, 0.1377], ["H", "4e", 0.4102, 0.6443, 0.4214], ["H", "4e", 0.447, 0.1943, 0.6276]], "relaxed_in": "r²SCAN+rVV10", "starting_structure": "a measured one from the Crystallography Open Database"}, "ground_state": {"method": "r²SCAN+rVV10", "program": "our DFT code", "energy_above_hull_meV_per_atom": 129, "magnetic_order": "none"}, "run_times": {"this_property": ["Our DFT code, r²SCAN+rVV10 single point with Bader charges (62 atoms, 80 k-points): 33 s on 16 vCPUs (AMD EPYC)."]}}